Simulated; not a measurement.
{"formula": "Na2USnS4", "space_group": "P2/m", "property": "band gap", "method": {"name": "HSE06, without phonons or spin–orbit coupling", "program": "dft", "known_error": "We have no test on such magnets, and in our tests on four magnetic dioxides of actinides HSE06 missed the measured gap by 0.3 eV on average."}, "notes": ["Whether the gap is direct is judged in the zone of the magnetic cell, which is twice as large as the crystal's primitive cell and folds its bands.", "HSE06 with spin–orbit coupling isn't set up here for magnets.", "Spin–orbit coupling, which is left out, splits a partly filled f shell, and may change this gap markedly.", "The remaining notes are on the crystal's structure and ground state.", "A partly filled 5f shell has several states in r²SCAN, and a calculation can end in one that is up to 0.1 eV per atom above the lowest, with another gap and another ranking of the magnetic orders.", "The ground state's moments on uranium are the spins alone, without the orbital moments that spin–orbit coupling brings. The real moments on uranium, and their order, may be quite different, or they may vanish.", "r²SCAN puts the filled 5f levels of uranium too high and the empty ones too low, so the real gap may be much wider than r²SCAN's.", "r²SCAN can choose the wrong magnetic order, or give one to a crystal that really has none."], "structure": {"cell": {"a": 6.906, "b": 4.081, "c": 7.178, "beta": 109.49}, "sites": [["Na", "1a", 0, 0, 0], ["Na", "1f", 0, 0.5, 0.5], ["U", "1e", 0.5, 0.5, 0], ["Sn", "1g", 0.5, 0, 0.5], ["S", "2m", 0.271, 0, 0.7679], ["S", "2n", 0.2708, 0.5, 0.2343]], "relaxed_in": "r²SCAN", "starting_structure": "a calculated one from the Alexandria database"}, "values": {"band_gap_eV": 1.8, "gap_type": "indirect", "least_direct_gap_eV": 1.89, "band_gap_with_spin_orbit_eV": null}, "ground_state": {"method": "r²SCAN", "program": "dft", "energy_above_hull_meV_per_atom": 40, "band_gap_eV": 0.7, "band_gap_with_spin_orbit_eV": 0.58, "magnetic_order": "antiferromagnetic"}, "run_times": {"this_property": ["HSE06 single point with band energies, 2 runs (16 atoms, 18 k-points, bands at 7 k-points, spin-polarised): 15 to 21 min each on 16 vCPUs (Intel Xeon).", "PBEsol+U single point, 3 runs (16 atoms, 8 k-points, spin-polarised): 22 s to 2.9 min each on 4 vCPUs (Intel Xeon), summing to 4.2 min.", "PBEsol+U search for the lowest filling of the orbitals (16 atoms, 8 k-points, spin-polarised, light settings): 9.0 min on 4 vCPUs (Intel Xeon).", "Together these used 10 vCPU-hours."]}}